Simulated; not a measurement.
{"formula": "FeNiPt2", "space_group": "I4/mmm", "property": "magnetic ground state among collinear orders", "method": {"name": "r²SCAN", "program": "dft", "known_error": "On metals of V to Ni other than oxides and halides in our tests, it told rightly whether a magnet has a net moment or is an antiferromagnet in 82 of 96, made strong magnets' net moments 14% too large on average, and gave moments to 13 of 22 that have no magnetic order. Its competing phases and elements may have used any of our builds. Put on one zero, their energies agreed within 0.13 meV per atom in nine of ten, but about one magnetic run in fifty ended in another state."}, "notes": ["The moments are spins alone, and a site's is that within a sphere whose radius is about 0.4 of its atom's shortest bond.", "The values with spin–orbit coupling rest on a further run, with no atom moved and the spins started along c. All the others leave it out.", "Moments that are too large can reverse the polarisation's sign, as they do in iron.", "r²SCAN puts the magnetic metals Cr, Fe and Co too low in energy beside many of their compounds, so one that has been made can seem unstable, most of all where that element is among its competing phases.", "In our tests r²SCAN made most magnetic metals' net moments too large, a few by over half. A weak moment can be several times too large, and even a large one may not be real."], "caution": "Some of these results are doubtful; see the notes after them.", "values": {"magnetic_order": "ferromagnetic", "kind_of_order_is_decided_in_this_method": true, "net_moment_μB_per_formula_unit": 4.95, "magnetisation_T": 1.07, "site_moments_μB": {"Fe": 3.4, "Ni": 0.93, "Pt": 0.41}, "spin_polarisation_at_fermi_level_percent": -66, "with_spin_orbit": {"sizes_of_spin_moments_μB": {"Fe": 3.39, "Ni": 0.9, "Pt": 0.4}, "net_spin_moment_μB_per_formula_unit": 4.91}, "without_it_on_the_same_k_points": {"sizes_of_spin_moments_μB": {"Fe": 3.4, "Ni": 0.93, "Pt": 0.41}, "net_spin_moment_μB_per_formula_unit": 4.96}, "list_of_orders": [{"order": "parallel spins", "energy_meV_per_magnetic_atom": 0}, {"order": "spins opposed in none of the Fe–Fe pairs at 3.86 Å, half at 4.54 Å and all at 7.25 Å", "energy_meV_per_magnetic_atom": 23}, {"order": "spins opposed in none of the Fe–Fe pairs at 3.86 Å, all at 4.54 Å and none at 7.25 Å", "energy_meV_per_magnetic_atom": 23}, {"order": "parallel spins on Fe with Ni opposed", "energy_meV_per_magnetic_atom": 65}, {"order": "spins opposed in all of the Fe–Fe pairs at 3.86 Å, half at 4.54 Å and none at 7.25 Å", "energy_meV_per_magnetic_atom": 85}]}, "structure": {"cell": {"a": 3.862, "c": 7.248}, "sites": [["Fe", "2a", 0, 0, 0], ["Ni", "2b", 0, 0, 0.5], ["Pt", "4d", 0, 0.5, 0.25]], "relaxed_in": "r²SCAN", "starting_structure": "a calculated one from the Alexandria database"}, "ground_state": {"method": "r²SCAN", "program": "dft", "energy_above_hull_meV_per_atom": 17}, "notes_on_the_results": {"notes": ["By their coarse meshes of k-points, the list's energies can be several meV off.", "The polarisation is averaged over about 0.1 eV, and is negative since it favours the minority spin.", "The crystal lies 17 meV per atom above another structure of this formula, one from the Materials Project in space group P4/mmm.", "This is the lowest state found from nine collinear starts. The list's distances and energies, per Fe or Ni atom, are from rougher runs with fewer k-points, on the structure relaxed from parallel spins. With the two compared states relaxed and with the full k-points, the best other state (spins opposed in none of the pairs at 3.86 Å, all at 4.54 Å and none at 7.25 Å) lies 19.3 meV per Fe or Ni atom higher. The list leaves out further states, from +84 up."]}}